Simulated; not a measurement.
{"reaction": "WCl3(NMe2)3 → WCl3(NMe2)2 + NMe2", "what": "Loss of NMe2 from trichlorotris(dimethylamido)tungsten as a radical, in the gas", "ligands": {"NMe2": "dimethylamido"}, "about": "Each species is calculated as one uncharged molecule in vacuum, in its lowest form found, whatever its form in a real solid, liquid or vapour. Molecules are chosen to fill series, and some have never been made.", "series": ["Loss of X from WCl3X3 as a radical, in the gas", "Loss of NMe2 from W(NMe2)ₙCl₆₋ₙ as a radical, in the gas"], "method": {"program": "The DFT code, in Gaussian basis sets, with all electrons and scalar relativity (X2C).", "structures": "Shapes, conformers and spins were searched with the learned potential OrbMol-v2. The lowest few of each spin were then relaxed in PBE0-D3(BJ), which also gave the harmonic vibrations. That used x2c-TZVPPall on C and H, and the energies' basis on other atoms.", "energies": "Single points on those structures, each with a search for lower electronic states, in x2c-TZVPPall (quadruple zeta from K on) with added diffuse functions, and with no counterpoise correction. Open shells are unrestricted, and so is a singlet where that lowers it. Each species has the spin that is lowest in ωB97M-V, which is the main method. ωB97M(2) is a double hybrid. Its second-order term can fail badly for a partly filled d shell, above all in the first row.", "CCSD(T)": "On restricted Hartree–Fock orbitals, in x2c-TZVPPall, plus MP2's change on going to x2c-QZVPPall with added diffuse functions. Hf to Hg instead have cc-pwCVTZ-PP and cc-pwCVQZ-PP, with core potentials. The valence is correlated, with any shells just under it, and the rest is frozen. It isn't extrapolated to a complete basis.", "thermal_terms": "An ideal gas at 1 bar, of rigid rotors with PBE0-D3(BJ)'s unscaled harmonic vibrations. The entropy of modes under about 100 cm⁻¹ is damped by Grimme's formula. Only one conformer counts, so entropies and free energies of floppy molecules are rough. All the methods share these terms, and the spin–orbit shift.", "charges_and_bond_orders": "Intrinsic charges and spin populations come from the DFT code's own form of intrinsic atomic orbitals, and bond orders are Wiberg–Mayer indices in similar orbitals.", "spin_orbit_coupling": "Its shift is that of self-consistent two-component PBE0, in a triple-zeta basis with spin–orbit core potentials on heavy atoms. A light degenerate radical has its first-order lowering instead, and a free F, Cl or Br atom has its hydride's shift plus that lowering (an atom's from the DFT code's built-in PBE atom)."}, "check_against_measurements": "This reaction counts as unchecked, as the check had too few cases like it. On 30 measured transition metals' bond enthalpies (nearly all to F, Cl or methyl, and none of them to Zr or Hf), ωB97M-V is off by a mean of 18 kJ/mol (4.8%), and passes the marks that were set beforehand.", "check_of_the_search": "Of 139 random reactions that were searched again, with 2.5 times the effort and other random starts, 0 of 263 species and 2 of 32 saddles came out over 4 kJ/mol lower. The largest fall in a barrier was 41 kJ/mol (13%). The reaction enthalpies moved by a mean of 0.1 kJ/mol (0.04%). That leaves out 1 whose repeat hadn't ended.", "doubts": ["Some of these results are doubtful; see the notes after them."], "products_less_reactants": {"enthalpy_at_298_K_kJ_per_mol": {"ωB97M-V": 183.6, "PBE0-D3(BJ)": 186.9, "r²SCAN-D4": 206.0, "ωB97M(2)": 226.2, "CCSD(T)": 226.3}, "agreement": "The 5 values agree on its sign. They span 43 kJ/mol, or 23% of ωB97M-V's.", "its_parts_kJ_per_mol": {"ωB97M-V electronic energy": 196.6, "spin–orbit shift": -1.7, "PBE0-D3(BJ) zero-point energy": -13.5, "heating to 298 K": 2.1}, "PBE0-D3(BJ)_entropy_at_298_K_J_per_mol_K": 208, "ωB97M-V_Gibbs_energy_at_1_bar_kJ_per_mol": {"298 K": 122, "500 K": 80, "700 K": 38}, "D3(BJ)_dispersion's_part_of_PBE0's_value_kJ_per_mol": 26.6}, "the_broken_bond_in_PBE0-D3(BJ)": {"ligand": "NMe2", "distances_Å": {"W–N": 1.968}, "bond_order": 1.08, "relaxed_force_constant_N_per_m": 338, "ligand's_intrinsic_charge_e": -0.05, "ligand's_Bader_charge_e": -0.26, "electronic_energy_to_part_the_unrelaxed_fragments_kJ_per_mol": 279, "their_relaxation_afterwards_kJ_per_mol": {"the rest": -76, "the ligand": -2}}, "ceilings_on_the_rate": {"method": "A rough ceiling, as no path was searched: the equilibrium constant, times the rate at which the two products would rejoin if every collision of hard spheres 5 Å across did so, and at most kT/h. A barrier to rejoining, a change of spin or the need to line up makes the real rate lower, perhaps by powers of ten. It's the forward rate alone, in the high-pressure limit, so a small molecule at a reactor's pressure can be far slower, and a surface far faster. The rates aren't checked against measurements, and an error of 10 kJ/mol changes one 8-fold at 300 °C. The methods share their entropies, whose error can be tenfold too, and isn't in the spread.", "200 °C": {"log10_of_the_rate_per_s": {"ωB97M-V": 0.4, "PBE0-D3(BJ)": 0.0, "r²SCAN-D4": -2.1, "ωB97M(2)": -4.3, "CCSD(T)": -4.3}, "spread_across_methods_in_powers_of_ten": 4.7, "in_ωB97M-V": {"set_by": "the products' parting", "ΔH_kJ_per_mol": 182, "log10_of_the_prefactor_of_exp(−ΔH/RT)_per_s": 20.5}}, "300 °C": {"log10_of_the_rate_per_s": {"ωB97M-V": 3.9, "PBE0-D3(BJ)": 3.6, "r²SCAN-D4": 1.8, "ωB97M(2)": 0.0, "CCSD(T)": 0.0}, "spread_across_methods_in_powers_of_ten": 3.9, "in_ωB97M-V": {"set_by": "the products' parting", "ΔH_kJ_per_mol": 181, "log10_of_the_prefactor_of_exp(−ΔH/RT)_per_s": 20.3}}, "400 °C": {"log10_of_the_rate_per_s": {"ωB97M-V": 6.3, "PBE0-D3(BJ)": 6.0, "r²SCAN-D4": 4.6, "ωB97M(2)": 3.0, "CCSD(T)": 3.0}, "spread_across_methods_in_powers_of_ten": 3.3, "in_ωB97M-V": {"set_by": "the products' parting", "ΔH_kJ_per_mol": 179, "log10_of_the_prefactor_of_exp(−ΔH/RT)_per_s": 20.2}}}, "species": [{"species": "WCl3(NMe2)3", "name": "trichlorotris(dimethylamido)tungsten", "formula": "C6H18Cl3N3W", "spin": "singlet", "starts_relaxed": {"by the learned potential": 32, "by DFT, until clearly higher": 2}, "in_PBE0-D3(BJ)": {"bonds_to_the_centre": [{"ligand": "Cl", "count": 2, "distances_Å": {"W–Cl": 2.359}, "bond_order": 0.7, "relaxed_force_constant_N_per_m": 160, "ligand's_intrinsic_charge_e": -0.41}, {"ligand": "Cl", "count": 1, "distances_Å": {"W–Cl": 2.39}, "bond_order": 0.66, "relaxed_force_constant_N_per_m": 152, "ligand's_intrinsic_charge_e": -0.46}, {"ligand": "NMe2", "count": 2, "distances_Å": {"W–N": 1.968}, "bond_order": 1.08, "relaxed_force_constant_N_per_m": 338, "ligand's_intrinsic_charge_e": -0.05}, {"ligand": "NMe2", "count": 1, "distances_Å": {"W–N": 1.947}, "bond_order": 1.06, "relaxed_force_constant_N_per_m": 365, "ligand's_intrinsic_charge_e": -0.08}], "angles_degrees": {"Cl–W–Cl": [87, 175], "Cl–W–N": [89, 90, 93, 180], "N–W–N": [91, 178]}, "centre's_charge_e": {"intrinsic": 1.47, "Bader": 2.62}, "dipole_moment_D": 4.94, "highest_filled_level_eV": -6.78, "orbital_gap_eV": 3.81, "zero_point_energy_kJ_per_mol": 660.0, "entropy_at_298_K_J_per_mol_K": 605, "strongest_harmonic_infrared_bands_[cm⁻¹,km/mol]": [[322, 130], [985, 158], [1489, 86], [3016, 269], [3070, 110]], "atoms_Å": "W 0.000 0.000 0.000; Cl 0.783 1.193 -1.879; Cl -0.920 -1.289 1.750; Cl -1.533 -1.096 -1.470; C 1.541 -2.022 -1.657; N 1.313 -1.420 -0.364; C 1.982 -2.155 0.686; H 2.605 -2.245 -1.786; H 0.980 -2.961 -1.732; H 1.209 -1.363 -2.453; H 1.932 -1.624 1.632; H 1.490 -3.125 0.825; H 3.028 -2.338 0.420; C 0.879 1.574 2.416; N 1.252 0.889 1.197; C 2.682 0.957 0.988; H 1.273 2.595 2.428; H 1.304 1.041 3.275; H -0.200 1.594 2.534; H 2.975 1.999 0.812; H 2.974 0.374 0.120; H 3.223 0.603 1.873; C -2.766 1.149 0.502; N -1.352 1.390 0.331; C -1.074 2.802 0.196; H -2.957 0.106 0.728; H -3.159 1.776 1.311; H -3.299 1.407 -0.420; H -1.570 3.369 0.991; H -0.005 2.997 0.220; H -1.454 3.161 -0.768"}}, {"species": "WCl3(NMe2)2", "name": "trichlorobis(dimethylamido)tungsten", "formula": "C4H12Cl3N2W", "spin": "doublet", "⟨S²⟩_in_ωB97M-V": 0.764, "starts_relaxed": {"by the learned potential": 32, "by DFT, until clearly higher": 2}, "in_PBE0-D3(BJ)": {"bonds_to_the_centre": [{"ligand": "Cl", "count": 1, "distances_Å": {"W–Cl": 2.374}, "bond_order": 0.69, "relaxed_force_constant_N_per_m": 169, "ligand's_intrinsic_charge_e": -0.47}, {"ligand": "Cl", "count": 2, "distances_Å": {"W–Cl": 2.313}, "bond_order": 0.8, "relaxed_force_constant_N_per_m": 193, "ligand's_intrinsic_charge_e": -0.38}, {"ligand": "NMe2", "count": 1, "distances_Å": {"W–N": 1.94}, "bond_order": 1.08, "relaxed_force_constant_N_per_m": 369, "ligand's_intrinsic_charge_e": -0.09}, {"ligand": "NMe2", "count": 1, "distances_Å": {"W–N": 1.885}, "bond_order": 1.24, "relaxed_force_constant_N_per_m": 435, "ligand's_intrinsic_charge_e": -0.02}], "angles_degrees": {"Cl–W–Cl": [85, 86, 143], "Cl–W–N": [88, 92, 99, 106, 111, 167], "N–W–N": [95]}, "centre's_charge_e": {"intrinsic": 1.33, "Bader": 2.33}, "centre's_intrinsic_spin_population": 0.99, "dipole_moment_D": 6.39, "highest_filled_level_eV": -5.95, "orbital_gap_eV": 3.36, "zero_point_energy_kJ_per_mol": 443.7, "entropy_at_298_K_J_per_mol_K": 534, "strongest_harmonic_infrared_bands_[cm⁻¹,km/mol]": [[375, 85], [990, 104], [1004, 80], [3015, 102], [3029, 90]], "atoms_Å": "W 0.000 0.000 0.000; Cl -0.988 2.150 -0.191; Cl 1.725 0.883 -1.263; Cl -2.145 -0.828 -0.151; C 0.292 -2.734 -1.245; N 0.778 -1.752 -0.297; C 2.136 -2.059 0.102; H -0.744 -2.539 -1.510; H 0.903 -2.716 -2.155; H 0.363 -3.740 -0.816; H 2.472 -1.393 0.894; H 2.207 -3.096 0.447; H 2.815 -1.933 -0.750; C 0.410 -1.090 2.735; N 0.424 0.050 1.836; C 0.693 1.295 2.542; H -0.374 -0.949 3.485; H 1.369 -1.175 3.256; H 0.208 -2.008 2.190; H -0.099 1.490 3.272; H 0.746 2.128 1.849; H 1.645 1.205 3.075"}}, {"species": "NMe2", "name": "dimethylaminyl radical", "formula": "C2H6N", "smiles": "C[N]C", "spin": "doublet", "⟨S²⟩_in_ωB97M-V": 0.754}], "notes_on_the_results": {"doubts": ["ωB97M-V's reaction energy is 43 kJ/mol below CCSD(T)'s 239 (both electronic), so the main value is unsure."]}, "run_times": ["search over shapes, conformers and spins, with the learned potential OrbMol-v2, 3 runs (9 to 31 atoms): 11 to 309 s each on 4 vCPUs (AMD EPYC).", "PBE0-D3(BJ) relaxations and vibrations, in the DFT code, 2 runs (22 to 31 atoms): 1,139 to 1,514 s each on 16 vCPUs (AMD EPYC).", "single points in four functionals, with PBE0's charges and bond orders, in the DFT code, 2 runs (22 to 31 atoms): 285 to 368 s each on 16 vCPUs (AMD EPYC).", "PBE0-D3(BJ) relaxations and vibrations, in the DFT code (9 atoms): 16 s on 4 vCPUs (AMD EPYC).", "single points in four functionals, with PBE0's charges and bond orders, in the DFT code (9 atoms): 31 s on 4 vCPUs (AMD EPYC).", "PBE0 single points without and with spin–orbit coupling, in the DFT code (31 atoms): 46 s on 16 vCPUs (AMD EPYC).", "CCSD(T) in a triple-zeta basis, and MP2 in a quadruple-zeta one, in the DFT code (31 atoms): 194 s on one H100.", "PBE0 single points without and with spin–orbit coupling, in the DFT code (22 atoms): 254 s on 8 vCPUs (AMD EPYC).", "CCSD(T) in a triple-zeta basis, and MP2 in a quadruple-zeta one, in the DFT code (22 atoms): 149 s on one H200.", "PBE0 single points without and with spin–orbit coupling, in the DFT code (9 atoms): 23 s on 4 vCPUs (AMD EPYC).", "CCSD(T) in a triple-zeta basis, and MP2 in a quadruple-zeta one, in the DFT code (9 atoms): 28 s on 8 vCPUs (AMD EPYC).", "PBE0-D3(BJ) single points of the two unrelaxed fragments, in the DFT code (22 atoms): 48 s on 8 vCPUs (AMD EPYC)."]}